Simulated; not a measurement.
{"material": "InP/Zn₀.₁₈₇₅Cd₀.₈₁₂₅S on InP(110)", "family": "junctions between semiconductors of different families", "design": {"substrate": "InP", "face": "110", "first": "InP", "second": "Zn0.1875Cd0.8125S"}, "junction": "InP/Zn₀.₁₈₇₅Cd₀.₈₁₂₅S on InP(110)", "substrate": "InP", "face": "110", "method": "VASP. Each layer is strained to the substrate's lattice and relaxed in r²SCAN+rVV10. Its band edges are HSE06's, plus the shift that spin–orbit coupling gives the valence edge in r²SCAN. A superlattice of the two, relaxed in r²SCAN, lines them up. An alloy's conduction edge is the centre of its lowest unfolded valley. Its valence edge comes from the centre of its cell's three top levels, split again by the standard three-band formula, with its parents' calculated splitting under this strain and the cell's own strength of spin–orbit coupling.", "check_against_measurements": {"summary": "Against 14 measured junctions between families, the barrier for holes missed by 0.38 eV on average and by up to 0.75. Ten have germanium or its tin alloy as one side, six of them from one laboratory, and all ten steps came out too large in size. Only two join a III–V to a II–VI, and both came out about 0.2 eV too small. The other two, with silicon and copper chloride, came out 0.6 eV too small, and silicon-rich layers were left out of these rules after that was seen. Ten were measured on (001), where the offset depends on the interface's make-up, and all were calculated on (110). Barriers for electrons missed by 0.34 on average, their changes were no better than predicting none, and the gaps weren't scored.", "properties": {"barrier for holes": {"bar": "missed, with values 0.38 eV off on average against a bar of 0.34, though its error in a change is 0.17 where predicting no change has 0.49", "least_change_taken_as_resolved": "0.65 eV"}}, "failed": {"barrier for electrons": "an error in a change of 0.34 eV, against a bar of 0.17 and 0.33 for predicting no change"}}, "limits": "The atoms are at rest and the interfaces abrupt. Each layer is taken as coherent and uniform, whether or not it could be grown so. This method's gaps are mostly too small, by up to about 0.3 eV in cubic III–V compounds, 0.5 in cubic II–VI ones and 0.9 in ZnO, so it can close a narrow gap that is really open. Real interfaces between families mix and dope each other, which is left out. Against the centre of the top levels in cells of 256 atoms, in r²SCAN without spin–orbit coupling, an alloy's valence edge was mostly within 0.04 eV, but up to 0.12 too low in alloys of very unlike anions, whose highest, partly localised level lay up to 0.18 above it. The small cell also mixes the valleys, so the conduction edge can lie 0.3 eV above the cell's lowest level, and is then uncertain by about 0.1.", "definition": "A barrier is the step in energy that a carrier meets in passing from the first layer into the second, as the mean of the superlattice's two interfaces. For electrons it is the second layer's conduction edge less the first's, and for holes the first layer's valence edge less the second's.", "barriers_eV": {"HSE06": {"electrons": -0.17, "holes": 0.851}, "HSE06 with spin–orbit coupling": {"electrons": -0.17, "holes": 0.875}}, "alignment_as_calculated": "of type II, with electrons in the second layer and holes in the first, whose edges lie 1.21 eV apart, though its smaller barrier is near enough to zero for the method's error to change the type", "first_layer": {"material": "InP", "cell": "four atoms", "unstrained_a_by_Vegards_law_A": 5.885, "mean_strain_in_plane_percent": 0.0, "strain_along_growth_axis_percent": -0.0, "mean_tensile_stress_in_plane_GPa": -0.0, "mean_bond_lengths_A": {"In–P": 2.548}, "band_gap_eV": {"HSE06": 1.411, "HSE06 with spin–orbit coupling": 1.384}, "HSE06_valleys_above_conduction_edge_eV": {"Γ": [0.0], "L": [0.81, 0.81, 0.81, 0.81], "X": [0.97, 0.97, 0.97], "Δ": [1.04, 1.04, 1.04]}, "r2SCAN_splitting_of_top_two_valence_bands_eV": 0.0, "structure_before_relaxing": {"cell_A": [[4.161, 0.0, 0.0], [0.0, 5.885, 0.0], [0.0, 0.0, 4.161]], "symbols": ["In", "P", "In", "P"], "positions_A": [[0.0, 0.0, 1.04], [0.0, 1.471, 3.121], [2.081, 2.942, 3.121], [2.081, 4.414, 1.04]]}, "structure_after_relaxing": {"cell_A": [[4.161, 0.0, 0.0], [0.0, 5.885, 0.0], [0.0, 0.0, 4.161]], "symbols": ["In", "P", "In", "P"], "positions_A": [[0.0, 0.0, 1.04], [0.0, 1.471, 3.121], [2.081, 2.942, 3.121], [2.081, 4.414, 1.04]]}}, "second_layer": {"material": "Zn0.1875Cd0.8125S", "cell": "one special quasirandom structure of 32 atoms", "unstrained_a_by_Vegards_law_A": 5.771, "mean_strain_in_plane_percent": 1.98, "strain_along_growth_axis_percent": -1.94, "mean_tensile_stress_in_plane_GPa": 2.1, "mean_bond_lengths_A": {"Cd–S": 2.551, "Zn–S": 2.377}, "band_gap_eV": {"HSE06": 2.092, "HSE06 with spin–orbit coupling": 2.089}, "HSE06_valleys_above_conduction_edge_eV": {"Γ": [0.0], "L": [1.77, 1.77, 1.98, 1.98], "X": [2.24, 2.24, 2.17], "Δ": [2.35, 2.35, 2.31]}, "splitting_of_top_two_valence_bands_from_its_parents_under_this_strain_eV": 0.149, "small_cells_own_highest_level_above_the_valence_edge_eV": 0.007, "structure_before_relaxing": {"cell_A": [[8.323, 0.0, 0.0], [0.0, 11.77, 0.0], [0.0, 0.0, 8.066]], "symbols": ["Zn", "S", "Cd", "S", "Cd", "S", "Cd", "S", "Zn", "S", "Cd", "S", "Cd", "S", "Cd", "S", "Cd", "S", "Cd", "S", "Cd", "S", "Cd", "S", "Zn", "S", "Cd", "S", "Cd", "S", "Cd", "S"], "positions_A": [[0.0, 0.0, 1.008], [0.0, 1.471, 3.025], [2.081, 2.942, 3.025], [2.081, 4.414, 1.008], [0.0, 0.0, 5.041], [0.0, 1.471, 7.058], [2.081, 2.942, 7.058], [2.081, 4.414, 5.041], [0.0, 5.885, 1.008], [0.0, 7.356, 3.025], [2.081, 8.828, 3.025], [2.081, 10.299, 1.008], [0.0, 5.885, 5.041], [0.0, 7.356, 7.058], [2.081, 8.828, 7.058], [2.081, 10.299, 5.041], [4.161, 0.0, 1.008], [4.161, 1.471, 3.025], [6.242, 2.942, 3.025], [6.242, 4.414, 1.008], [4.161, 0.0, 5.041], [4.161, 1.471, 7.058], [6.242, 2.942, 7.058], [6.242, 4.414, 5.041], [4.161, 5.885, 1.008], [4.161, 7.356, 3.025], [6.242, 8.828, 3.025], [6.242, 10.299, 1.008], [4.161, 5.885, 5.041], [4.161, 7.356, 7.058], [6.242, 8.828, 7.058], [6.242, 10.299, 5.041]]}, "structure_after_relaxing": {"cell_A": [[8.323, 0.0, 0.0], [0.0, 11.77, 0.0], [0.0, 0.0, 8.003]], "symbols": ["Zn", "S", "Cd", "S", "Cd", "S", "Cd", "S", "Zn", "S", "Cd", "S", "Cd", "S", "Cd", "S", "Cd", "S", "Cd", "S", "Cd", "S", "Cd", "S", "Zn", "S", "Cd", "S", "Cd", "S", "Cd", "S"], "positions_A": [[-0.0, 0.0, 1.0], [-0.0, 1.419, 2.881], [2.054, 2.954, 2.917], [2.078, 4.652, 1.0], [-0.0, -0.024, 5.002], [-0.0, 1.419, 7.123], [2.054, 2.954, 7.087], [2.074, 4.401, 5.002], [0.0, 5.883, 1.0], [0.0, 7.27, 2.891], [2.062, 8.768, 2.936], [1.954, 10.425, 1.0], [-0.0, 5.853, 5.002], [0.0, 7.27, 7.113], [2.062, 8.768, 7.068], [2.083, 10.257, 5.002], [4.161, -0.045, 1.0], [4.161, 1.525, 2.988], [6.269, 2.954, 2.917], [6.244, 4.652, 1.0], [4.161, -0.027, 5.002], [4.161, 1.525, 7.016], [6.269, 2.954, 7.087], [6.249, 4.401, 5.002], [4.161, 5.89, 1.0], [4.161, 7.301, 2.884], [6.261, 8.768, 2.936], [6.369, 10.425, 1.0], [4.161, 5.859, 5.002], [4.161, 7.301, 7.12], [6.261, 8.768, 7.068], [6.24, 10.257, 5.002]]}}, "superlattice_before_relaxing": {"cell_A": [[8.323, 0.0, 0.0], [0.0, 11.77, 0.0], [0.0, 0.0, 32.652]], "symbols": ["In", "P", "In", "P", "In", "P", "In", "P", "In", "P", "In", "P", "In", "P", "In", "P", "In", "P", "In", "P", "In", "P", "In", "P", "In", "P", "In", "P", "In", "P", "In", "P", "In", "P", "In", "P", "In", "P", "In", "P", "In", "P", "In", "P", "In", "P", "In", "P", "In", "P", "In", "P", "In", "P", "In", "P", "In", "P", "In", "P", "In", "P", "In", "P", "Zn", "S", "Cd", "S", "Cd", "S", "Cd", "S", "Zn", "S", "Cd", "S", "Cd", "S", "Cd", "S", "Cd", "S", "Cd", "S", "Cd", "S", "Cd", "S", "Zn", "S", "Cd", "S", "Cd", "S", "Cd", "S", "Zn", "S", "Cd", "S", "Cd", "S", "Cd", "S", "Zn", "S", "Cd", "S", "Cd", "S", "Cd", "S", "Cd", "S", "Cd", "S", "Cd", "S", "Cd", "S", "Zn", "S", "Cd", "S", "Cd", "S", "Cd", "S"], "positions_A": [[0.0, 0.0, 1.04], [0.0, 1.471, 3.121], [2.081, 2.942, 3.121], [2.081, 4.414, 1.04], [0.0, 0.0, 5.202], [0.0, 1.471, 7.282], [2.081, 2.942, 7.282], [2.081, 4.414, 5.202], [0.0, 0.0, 9.363], [0.0, 1.471, 11.444], [2.081, 2.942, 11.444], [2.081, 4.414, 9.363], [0.0, 0.0, 13.524], [0.0, 1.471, 15.605], [2.081, 2.942, 15.605], [2.081, 4.414, 13.524], [0.0, 5.885, 1.04], [0.0, 7.356, 3.121], [2.081, 8.828, 3.121], [2.081, 10.299, 1.04], [0.0, 5.885, 5.202], [0.0, 7.356, 7.282], [2.081, 8.828, 7.282], [2.081, 10.299, 5.202], [0.0, 5.885, 9.363], [0.0, 7.356, 11.444], [2.081, 8.828, 11.444], [2.081, 10.299, 9.363], [0.0, 5.885, 13.524], [0.0, 7.356, 15.605], [2.081, 8.828, 15.605], [2.081, 10.299, 13.524], [4.161, 0.0, 1.04], [4.161, 1.471, 3.121], [6.242, 2.942, 3.121], [6.242, 4.414, 1.04], [4.161, 0.0, 5.202], [4.161, 1.471, 7.282], [6.242, 2.942, 7.282], [6.242, 4.414, 5.202], [4.161, 0.0, 9.363], [4.161, 1.471, 11.444], [6.242, 2.942, 11.444], [6.242, 4.414, 9.363], [4.161, 0.0, 13.524], [4.161, 1.471, 15.605], [6.242, 2.942, 15.605], [6.242, 4.414, 13.524], [4.161, 5.885, 1.04], [4.161, 7.356, 3.121], [6.242, 8.828, 3.121], [6.242, 10.299, 1.04], [4.161, 5.885, 5.202], [4.161, 7.356, 7.282], [6.242, 8.828, 7.282], [6.242, 10.299, 5.202], [4.161, 5.885, 9.363], [4.161, 7.356, 11.444], [6.242, 8.828, 11.444], [6.242, 10.299, 9.363], [4.161, 5.885, 13.524], [4.161, 7.356, 15.605], [6.242, 8.828, 15.605], [6.242, 10.299, 13.524], [8.323, 0.0, 17.646], [0.0, 1.419, 19.526], [2.054, 2.954, 19.562], [2.078, 4.652, 17.646], [0.0, 11.746, 21.647], [0.0, 1.419, 23.768], [2.054, 2.954, 23.732], [2.074, 4.401, 21.647], [0.0, 5.883, 17.646], [0.0, 7.27, 19.536], [2.062, 8.768, 19.582], [1.954, 10.425, 17.646], [0.0, 5.853, 21.647], [0.0, 7.27, 23.758], [2.062, 8.768, 23.713], [2.083, 10.257, 21.647], [4.161, 11.725, 17.646], [4.161, 1.525, 19.633], [6.269, 2.954, 19.562], [6.244, 4.652, 17.646], [4.161, 11.743, 21.647], [4.161, 1.525, 23.661], [6.269, 2.954, 23.732], [6.249, 4.401, 21.647], [4.161, 5.89, 17.646], [4.161, 7.301, 19.529], [6.261, 8.768, 19.582], [6.369, 10.425, 17.646], [4.161, 5.859, 21.647], [4.161, 7.301, 23.765], [6.261, 8.768, 23.713], [6.24, 10.257, 21.647], [8.323, 0.0, 25.649], [0.0, 1.419, 27.529], [2.054, 2.954, 27.566], [2.078, 4.652, 25.649], [0.0, 11.746, 29.65], [0.0, 1.419, 31.772], [2.054, 2.954, 31.735], [2.074, 4.401, 29.65], [0.0, 5.883, 25.649], [0.0, 7.27, 27.539], [2.062, 8.768, 27.585], [1.954, 10.425, 25.649], [0.0, 5.853, 29.65], [0.0, 7.27, 31.761], [2.062, 8.768, 31.716], [2.083, 10.257, 29.65], [4.161, 11.725, 25.649], [4.161, 1.525, 27.636], [6.269, 2.954, 27.566], [6.244, 4.652, 25.649], [4.161, 11.743, 29.65], [4.161, 1.525, 31.664], [6.269, 2.954, 31.735], [6.249, 4.401, 29.65], [4.161, 5.89, 25.649], [4.161, 7.301, 27.532], [6.261, 8.768, 27.585], [6.369, 10.425, 25.649], [4.161, 5.859, 29.65], [4.161, 7.301, 31.768], [6.261, 8.768, 31.716], [6.24, 10.257, 29.65]]}, "superlattice_after_relaxing": {"cell_A": [[8.323, 0.0, 0.0], [0.0, 11.77, 0.0], [0.0, 0.0, 32.652]], "symbols": ["In", "P", "In", "P", "In", "P", "In", "P", "In", "P", "In", "P", "In", "P", "In", "P", "In", "P", "In", "P", "In", "P", "In", "P", "In", "P", "In", "P", "In", "P", "In", "P", "In", "P", "In", "P", "In", "P", "In", "P", "In", "P", "In", "P", "In", "P", "In", "P", "In", "P", "In", "P", "In", "P", "In", "P", "In", "P", "In", "P", "In", "P", "In", "P", "Zn", "S", "Cd", "S", "Cd", "S", "Cd", "S", "Zn", "S", "Cd", "S", "Cd", "S", "Cd", "S", "Cd", "S", "Cd", "S", "Cd", "S", "Cd", "S", "Zn", "S", "Cd", "S", "Cd", "S", "Cd", "S", "Zn", "S", "Cd", "S", "Cd", "S", "Cd", "S", "Zn", "S", "Cd", "S", "Cd", "S", "Cd", "S", "Cd", "S", "Cd", "S", "Cd", "S", "Cd", "S", "Zn", "S", "Cd", "S", "Cd", "S", "Cd", "S"], "positions_A": [[0.0, 0.005, 1.153], [0.0, 1.562, 3.163], [2.08, 3.036, 3.179], [2.08, 4.463, 1.085], [0.0, 0.084, 5.247], [-0.0, 1.554, 7.329], [2.08, 3.025, 7.331], [2.08, 4.5, 5.259], [-0.0, 0.08, 9.41], [-0.0, 1.542, 11.497], [2.082, 3.014, 11.473], [2.08, 4.497, 9.406], [0.0, 0.092, 13.6], [0.0, 1.498, 15.728], [2.056, 2.987, 15.561], [2.076, 4.507, 13.534], [0.0, 5.892, 1.16], [0.0, 7.447, 3.168], [2.08, 8.918, 3.179], [2.081, 10.347, 1.088], [-0.0, 5.968, 5.247], [-0.0, 7.438, 7.325], [2.08, 8.906, 7.332], [2.081, 10.383, 5.26], [-0.0, 5.967, 9.404], [-0.0, 7.451, 11.473], [2.084, 8.916, 11.481], [2.081, 10.383, 9.403], [-0.0, 5.976, 13.545], [0.0, 7.333, 15.688], [2.061, 8.803, 15.565], [2.081, 10.378, 13.57], [4.161, 0.005, 1.173], [4.161, 1.566, 3.173], [6.243, 3.036, 3.179], [6.243, 4.463, 1.085], [4.161, 0.083, 5.247], [4.161, 1.558, 7.319], [6.243, 3.025, 7.331], [6.242, 4.5, 5.259], [4.161, 0.078, 9.388], [4.161, 1.542, 11.463], [6.241, 3.014, 11.473], [6.243, 4.497, 9.406], [4.161, 0.094, 13.558], [4.161, 1.584, 15.609], [6.266, 2.987, 15.561], [6.246, 4.507, 13.534], [4.161, 5.892, 1.152], [4.161, 7.446, 3.164], [6.242, 8.918, 3.179], [6.241, 10.347, 1.088], [4.161, 5.969, 5.247], [4.161, 7.437, 7.33], [6.242, 8.906, 7.332], [6.242, 10.383, 5.26], [4.161, 5.966, 9.413], [4.161, 7.439, 11.493], [6.239, 8.916, 11.481], [6.242, 10.383, 9.403], [4.161, 5.979, 13.586], [4.161, 7.374, 15.72], [6.262, 8.803, 15.565], [6.242, 10.378, 13.57], [8.323, 0.002, 17.548], [0.0, 1.337, 19.496], [2.057, 2.868, 19.502], [2.079, 4.58, 17.573], [-0.0, 11.663, 21.608], [-0.0, 1.343, 23.721], [2.056, 2.878, 23.678], [2.073, 4.318, 21.586], [0.0, 5.886, 17.533], [0.0, 7.182, 19.496], [2.063, 8.682, 19.527], [1.954, 10.36, 17.589], [-0.0, 5.771, 21.609], [-0.0, 7.19, 23.718], [2.061, 8.694, 23.661], [2.082, 10.174, 21.589], [4.161, 11.734, 17.533], [4.161, 1.437, 19.606], [6.265, 2.868, 19.502], [6.244, 4.58, 17.573], [4.161, 11.661, 21.619], [4.161, 1.442, 23.635], [6.267, 2.878, 23.678], [6.249, 4.318, 21.586], [4.161, 5.895, 17.544], [4.161, 7.213, 19.499], [6.26, 8.682, 19.527], [6.368, 10.36, 17.589], [4.161, 5.773, 21.611], [4.161, 7.225, 23.719], [6.261, 8.694, 23.661], [6.241, 10.174, 21.589], [8.323, -0.074, 25.6], [-0.0, 1.35, 27.472], [2.056, 2.881, 27.529], [2.08, 4.57, 25.602], [0.0, 11.647, 29.567], [0.0, 1.377, 31.654], [2.077, 2.904, 31.756], [2.077, 4.307, 29.628], [0.0, 5.804, 25.609], [0.0, 7.174, 27.51], [2.058, 8.679, 27.54], [1.954, 10.344, 25.605], [-0.0, 5.758, 29.628], [0.0, 7.287, 31.68], [2.083, 8.804, 31.748], [2.081, 10.176, 29.595], [4.161, 11.653, 25.635], [4.161, 1.447, 27.633], [6.267, 2.881, 27.529], [6.243, 4.57, 25.602], [4.161, 11.644, 29.634], [4.161, 1.386, 31.696], [6.245, 2.904, 31.756], [6.245, 4.307, 29.628], [4.161, 5.817, 25.601], [4.161, 7.218, 27.486], [6.265, 8.679, 27.54], [6.369, 10.344, 25.605], [4.161, 5.762, 29.591], [4.161, 7.277, 31.663], [6.24, 8.804, 31.748], [6.242, 10.176, 29.595]]}, "run_times": ["r²SCAN+rVV10 relaxation of a strained layer in VASP, 2 runs (4 to 32 atoms): 53 to 1,949 s each on 16 vCPUs (Intel Xeon).", "r²SCAN and HSE06 levels of a strained layer in VASP, 2 runs (4 to 32 atoms): 90 to 2,116 s each on 16 vCPUs (AMD EPYC, Intel Xeon).", "r²SCAN levels of a strained layer, without and with spin–orbit coupling, in VASP, 2 runs (4 to 32 atoms): 52 to 637 s each on 16 vCPUs (Intel Xeon).", "r²SCAN relaxation of the superlattice in VASP (128 atoms): 3,177 s on 60 vCPUs (AMD EPYC)."]}